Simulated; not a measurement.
{"formula": "Hg3Te2IBr", "space_group": "C2/m", "property": "orbital make-up of the electronic states", "method": {"name": "r²SCAN+rVV10, with Löwdin's projections of the states", "program": "our DFT code", "known_error": "In our tests on 61 crystals, our DFT code and VASP agreed within 0.05 eV on a centre and 1 point on a share nine times in ten, but another choice of orbitals often changes a share by 10 to 60% of itself, and typically moves a centre by 0.1 eV, or by 0.3 for an early metal's d and 0.7 for a metal's p."}, "notes": ["Our DFT code projects the states on free atoms' orbitals, made orthogonal by Löwdin's method, and our own script averages over energy, so counts and shares are approximate.", "A shell's centre is the mean energy of the middle 80% of its filled states, over all its element's atoms, and its marks are the means around their 10% and 90% points. Its count includes its share of the bonds, so a formally empty shell has one too.", "Energies are from the valence-band top, and states are counted down to −17 eV. A shell may have gaps between its marks, so its centre is a mean and needn't be a level. Weight in a distant band can pull a mark far out, and the centre too.", "The shares of the highest filled and the lowest empty state are means over any states that are degenerate with them. Those within 0.3 eV can differ, since a flatter band nearby can outweigh that state.", "These states are calculated without spin–orbit coupling, which would split Br 4p, Hg 5d, I 5p and Te 5p.", "The remaining notes are on the crystal's structure and ground state.", "The gap in r²SCAN+rVV10 is typically 20 to 30% too narrow, by our tests.", "With spin–orbit coupling a gap in r²SCAN+rVV10 is usually too narrow, so it needn't be nearer the real one than the gap without."], "caution": "Some of these results are doubtful; see the notes after them.", "structure": {"cell": {"a": 18.485, "b": 9.467, "c": 10.607, "beta": 90.1}, "sites": [["Hg", "4e", 0.25, 0.25, 0], ["Hg", "4g", 0, 0.2265, 0], ["Hg", "4i", 0.227, 0, 0.2905], ["Hg", "4i", 0.4783, 0, 0.7239], ["Hg", "8j", 0.1247, 0.2097, 0.7082], ["Te", "8j", 0.0203, 0.2156, 0.2524], ["Te", "8j", 0.2305, 0.2813, 0.2513], ["I", "4i", 0.3768, 0, 0.4721], ["I", "4i", 0.3803, 0, 0.0323], ["Br", "4i", 0.1246, 0, 0.5056], ["Br", "4i", 0.1308, 0, 0.9786]], "relaxed_in": "r²SCAN+rVV10", "starting_structure": "a calculated one from the Materials Project"}, "values": {"filled_shells": {"Hg 5d": {"electrons_per_atom": 9.9, "centre_eV": -6.3, "lower_mark_eV": -6.9, "upper_mark_eV": -5.8}, "Te 5s": {"electrons_per_atom": 1.9, "centre_eV": -10.93, "lower_mark_eV": -11.7, "upper_mark_eV": -6.0}, "Te 5p": {"electrons_per_atom": 4.5, "centre_eV": -2.23, "lower_mark_eV": null, "upper_mark_eV": -0.6}, "I 5p": {"electrons_per_atom": 5.7, "centre_eV": -1.16, "lower_mark_eV": -3.4, "upper_mark_eV": -0.3}, "Br 4p": {"electrons_per_atom": 5.7, "centre_eV": -1.64, "lower_mark_eV": -3.9, "upper_mark_eV": -0.6}}, "shares_within_0.3_eV_of_the_valence_band_top_percent": {"I 5p": 53, "Te 5p": 24, "Br 4p": 13, "Hg 5d": 5, "the rest": 5}, "shares_within_0.3_eV_of_the_conduction_band_bottom_percent": {"Te 5p": 44, "Br 4p": 2, "Hg 5d": 2, "I 5p": 1, "Te 5s": 1, "the rest": 52}, "shares_of_the_highest_filled_state_percent": {"I 5p": 45, "Te 5p": 27, "Br 4p": 17, "Hg 5d": 6, "the rest": 6}, "shares_of_the_lowest_empty_state_percent": {"Te 5p": 45, "Hg 5d": 2, "Br 4p": 1, "I 5p": 1, "the rest": 52}}, "ground_state": {"method": "r²SCAN+rVV10", "program": "our DFT code", "energy_above_hull_meV_per_atom": 3, "magnetic_order": "none"}, "notes_on_the_results": {"notes": ["Part of Te 5p lies far down, among the s bands, which pull its lower mark down to −5.6 eV, so that isn't given as a value.", "The rest of the states lies in shells that aren't named, such as most elements' outer s, or in no orbital, as between the atoms. At the conduction-band bottom it is so large that the named shells are a poor description. Most metals' empty p shells aren't projected on, so their neighbours' counts and shares take in part of that weight.", "The remaining notes are on the crystal's structure and ground state.", "The crystal's relaxation began in space group C2 with 28 atoms in the primitive cell, and ended within 0.03 Å of the higher symmetry of space group C2/m.", "The ground state's band edges weren't searched for again with spin–orbit coupling, so its gap with that may be too wide."]}, "run_times": {"this_property": ["Our DFT code, r²SCAN+rVV10 single point with density of states (28 atoms, 3×3×3 k-mesh, 294-point k-mesh for the density of states): 8.1 min on 16 vCPUs (AMD EPYC)."]}}